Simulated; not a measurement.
{"formula": "Rb2Li14Pb3O14", "space_group": "Immm", "property": "point defect", "of": {"defect": "F on O's site", "site": ["O", "8m", 0.2915, 0, 0.2497]}, "method": {"name": "HSE06 supercell at one k-point, with the atoms held where r²SCAN left them after a search in PBEsol, and corrected for its size", "program": "VASP 6.6.1, with our DFT code for the band gap and the permittivities, and pydefect 0.10.1 for the correction"}, "notes": ["Only the nearest neighbours are listed, so longer bonds may be left out.", "The remaining notes are on the crystal's structure and ground state.", "The gap in r²SCAN is typically 20 to 30% too narrow, by our tests."], "caution": "Some of these results are doubtful; see the notes after them.", "structure": {"cell": {"a": 7.27, "b": 7.958, "c": 12.837}, "sites": [["Rb", "4e", 0.2671, 0, 0], ["Li", "4g", 0, 0.3421, 0], ["Li", "8l", 0, 0.3547, 0.2688], ["Li", "16o", 0.2273, 0.344, 0.1345], ["Pb", "2c", 0.5, 0.5, 0], ["Pb", "4i", 0, 0, 0.228], ["O", "4f", 0.2048, 0.5, 0], ["O", "8l", 0, 0.187, 0.3728], ["O", "8l", 0, 0.2184, 0.1289], ["O", "8m", 0.2915, 0, 0.2497]], "relaxed_in": "r²SCAN", "starting_structure": "a calculated one from the Materials Project"}, "values": {"host_band_gap_eV": 3.42, "stable_charges": [1, 0, -1], "further_charges_may_be_stable": true, "transition_levels": [{"charges": "+1/0", "above_valence_band_eV": 2.81, "below_conduction_band_eV": 0.61}, {"charges": "0/-1", "above_valence_band_eV": 2.93, "below_conduction_band_eV": 0.5}]}, "ground_state": {"method": "r²SCAN", "program": "our DFT code", "energy_above_hull_meV_per_atom": 0, "magnetic_order": "none"}, "notes_on_the_results": {"notes": ["Charges from +1 to −1 were calculated, in a supercell of 132 atoms whose images lie 10.8 Å apart. There, at one mean-value k-point, away from Γ, VASP relaxed 13 defect structures with PBEsol, and then, with r²SCAN, the best at each charge that the defect held. A relaxation stops, often at its first step in the second functional, once it is predicted to gain under 4 meV more in the first or 8 meV in the second, and that gain is counted. One that runs out of steps may have up to 50 meV left. The size correction (after Kumagai and Oba) uses a static permittivity of 8.5 to 14.4 by axis. Of three sites it is on the one that is lowest at a charge of +1, by 0.23 and 0.32 eV in PBEsol. Its other charges were started only there, and on another site its levels may differ. Of the four sites that O has, only three were calculated.", "VASP then ran HSE06 on three of the defect's structures and on the perfect cell, with the atoms held. Those are the states that were stable in r²SCAN or might become so, and the hybrid hasn't tested any other charge. The valence-band top is the perfect cell's highest level, moved by r²SCAN's step from its k-point to the true top, and the gap of 3.4 eV is HSE06's by our DFT code. These values leave out spin–orbit coupling, which widens the ground state's gap by 0.02 eV.", "As the Fermi level rises through the gap, the defect's charge goes from +1 to 0, then −1. (+1/0) lies 2.81 eV above the valence-band top and 0.61 eV below the conduction-band bottom. (0/−1) lies 2.93 eV above the valence-band top and 0.50 eV below the conduction-band bottom.", "Counting from the valence-band top, the study from r²SCAN's energies, in the same gap, has (+1/0) at 2.06 eV. That study's energy at a charge of 0 isn't plain r²SCAN's, whose self-interaction tends to spread a carrier. The trapped electron's energy is taken from its orbital, as calculated in the same structure without that carrier. Not all of that study's levels are settled.", "At a charge of +1, it has 4 Li at 1.93 to 1.98 Å and 1 Pb at 2.48 Å, where O had 4 Li at 1.93 Å and 1 Pb at 2.14 Å. At a charge of 0, with one unpaired electron and 64% of the atoms' spin on one Pb and two O, it has 4 Li at 1.85 to 1.94 Å, where O had 4 Li at 1.93 Å and 1 Pb at 2.14 Å (of which 1 Pb is now 2.59 Å away), and lies 0.3 Å off the site. At a charge of −1, it has 4 Li at 1.80 to 1.91 Å, where O had 4 Li at 1.93 Å and 1 Pb at 2.14 Å (of which 1 Pb is now 2.66 Å away), and lies 0.5 Å off the site.", "With self-interaction taken out, the study in r²SCAN traps an electron 1.37 eV from the conduction-band bottom, at a charge of 0. Methods can differ by half an eV or more on such a carrier, even on one structure.", "No starting structure put a second electron into the first one's distortion, so a state with two may lie lower than any here, which would deepen its level or add one.", "The charge 0 is stable by only 0.06 eV, which is within this method's error, so it may not be stable at all. In the study in r²SCAN, the last electron at a charge of −1 is bound hardly more deeply, if at all, than one that traps itself in the perfect crystal, which gains 0.41 eV with its self-interaction avoided. So it may belong or pass to the host, and that charge may not be stable. In such a compound of Pb, HSE06's gap may be too wide as well as too narrow, and the levels' depths err with it."], "on_the_method": {"known_error": "Twenty donors' levels were 0.13 eV from measured ones on average, but the eight deeper than 0.1 eV were 0.3 off and the worst 1.2."}}, "run_times": {"this_property": ["Our DFT code, r²SCAN single point (33 atoms, 32 k-points): 19 s on 4 vCPUs (AMD EPYC).", "Our DFT code, HSE06 single point with band energies (33 atoms, 32 k-points, bands at 2 k-points): 2.3 min on 16 vCPUs (AMD EPYC).", "Our DFT code, r²SCAN single point with band energies (33 atoms, 4×4×4 k-mesh, bands at 4 k-points): 7 s on 16 vCPUs (AMD EPYC).", "Our DFT code, r²SCAN DFPT Γ-point phonons, permittivity and Born charges with their ground state (33 atoms, 48 k-points, further k-points of its own for the field's response): 89 s on 16 vCPUs (AMD EPYC).", "pydefect, finite-size charge corrections, 18 runs: 2 to 5 s each on 4 vCPUs (AMD EPYC), summing to 52 s.", "Its runs, timed or not, include those on the perfect crystal, and the semilocal search for the defect's structures."]}}